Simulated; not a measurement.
{"formula": "DyNiAl2", "space_group": "Cmcm", "property": "optical response and colour of a metal", "method": {"name": "r²SCAN", "program": "our DFT code", "known_error": "In our tests on 21 metals, its reflectance near 633 nm missed the measured one by 4 percentage points in the median, but by 19 to 28 in copper, TiN and AuAl₂, and in an earlier test by 38 in VN."}, "notes": ["The spectrum is that of independent particles, without local fields or spin–orbit coupling. The free electrons' damping isn't calculated, but taken as 0.1 eV. The transitions between bands are smeared by 0.1 eV, and their lifetimes, which would smooth peaks and dips, are left out.", "A reflectance is a flat surface's at normal incidence, and the colour is that of its mirror reflection in daylight. They and ε are means over polarisations. The film is free-standing and has that mean ε, and the sunlight is AM1.5G. The sphere is far smaller than the wavelength, and a value for a range is a mean over photon energy.", "The 4f electrons of Dy are held in the core, so every transition from or to them is missing.", "The lowest plasmon is taken as the first energy at which ε₁ rises through zero with an ε₂ under 2, or under 5 if that zero is sharp. The strongest peak of energy loss can lie far higher. Over 8 eV ε₁ often grazes zero, so the plasmon can be many eV wide, and another zero could have counted. Its energy hasn't been tested against measurement.", "The remaining notes are on the crystal's structure and ground state.", "Dy is calculated as trivalent, with its 4f electrons held in the core, so their moment and levels are left out. Its PAW file is pslibrary's, regenerated with an added f projector that was set by agreement with VASP."], "values": {"unscreened_plasma_energy_of_free_electrons_eV": 3.94, "least_unscreened_plasma_energy_over_polarisations_eV": 3.1, "polarisation_of_plasmon_and_onset": "along a", "lowest_plasmon_eV": 14.98, "interband_onset_eV": null, "reflectance_percent": {"450 nm": 51, "550 nm": 53, "633 nm": 55, "650 nm": 56}, "permittivity_at_633_nm": {"ε1": -1.3, "ε2": 19}, "interband_ε2": {"0.5 eV": 38, "0.75 eV": 22, "1 eV": 20, "1.25 eV": 29, "1.5 eV": 29, "2 eV": 19, "3 eV": 11, "5 eV": 9.2}, "plasmonic_quality_−ε1/ε2_at_633_nm": 0.07, "colour_CIELAB": {"L*": 78, "a*": -1, "b*": 2, "C*": 3}, "sunlight_absorbed_by_an_opaque_piece_percent": 44, "daylight_through_a_10_nm_film_percent": 24, "width_of_hyperbolic_range_eV": 0.0, "absorption_of_a_small_sphere_in_water_um2_per_um3": {"400 to 700 nm": 18, "700 to 1350 nm": 4.8}, "mean_interband_ε2_from_800_to_2500_nm": 26}, "structure": {"cell": {"a": 4.029, "b": 10.226, "c": 6.825}, "sites": [["Dy", "4c", 0, 0.0597, 0.25], ["Ni", "4c", 0, 0.7845, 0.25], ["Al", "8f", 0, 0.3395, 0.055]], "relaxed_in": "r²SCAN", "starting_structure": "a calculated one from the Materials Project"}, "ground_state": {"method": "r²SCAN", "program": "our DFT code", "energy_above_hull_meV_per_atom": 0, "magnetic_order_without_4f_moments": "none"}, "notes_on_the_results": {"notes": ["The free electrons' plasma energy is 3.94 eV (4.8 along a, 3.8 along b and 3.1 along c). The plasmon is given for light polarised along a, where the crystal conducts best. That polarisation's ε₁ first rises through zero at 1.06 eV, but with an ε₂ of 19 that is too damped to count as a plasmon. The lowest zero that is sharp, or has little loss, is the plasmon at 14.98 eV.", "Up to 8 eV, the mean ε₂ of the transitions between bands has a local peak of 32 at 1.4 eV. For light polarised along a, the ε₂ of the transitions between bands is already over 1 at 0.3 eV, the lowest energy that is looked at, so no onset is given. A clear window, in which it stays under 1 just above the plasmon, is looked for only where the plasmon lies under 5 eV.", "At 633 nm, by axis, ε is −6.5 + 17i along a, 1.5 + 22i along b and 1.1 + 19i along c. Depending on the polarisation, it reflects 60% along a, 54% along b and 52% along c, a contrast of 8 points.", "The absorption of a small sphere of it in water has no strong, clear peak between 0.5 and 5 eV, but rises to 58 μm² per μm³ by 5 eV. The sphere's plasmon needs ε₁ near −3.5 and a small ε₂.", "From 2.96 eV to 4.49 eV, ε₁ is negative for one polarisation and positive for another, and that is the widest of several such stretches. But to count as hyperbolic it has to be larger in size than ε₂ in both, and no such range is 0.05 eV wide. Within that stretch it comes nearest at 3.42 eV, where ε is 3.0 + 11i along a, 2.4 + 10i along b and −3.7 + 13i along c."]}, "run_times": {"this_property": ["Our DFT code, r²SCAN single point with independent-particle optics (8 atoms, 540 k-points, 62 empty bands): 22 min on 4 vCPUs (AMD EPYC)."]}}